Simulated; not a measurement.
{"formula": "CsBr4Cl", "space_group": "I4_1/amd", "property": "effective masses", "method": {"name": "r²SCAN+rVV10 without spin–orbit coupling or phonons, as the bare bands' conductivity masses, averaged over each edge's carriers at 300 K", "program": "The DFT code and BoltzTraP2 26.3.1", "known_error": "In our tests against HSE06 with spin–orbit coupling, r²SCAN's mean masses were 8% off for the electrons of 12 semiconductors and 13% off for the holes of nine, which were mostly too light."}, "notes": ["A carrier's mass is the harmonic mean over directions.", "The distance to the next band is the least at one k-point, among the states within 0.1 eV of the edge.", "Spin–orbit coupling splits a degenerate valence top, and can make the holes' density-of-states mass lighter.", "Values are capped at 50 mₑ. A heavier mass is only rough, and the interpolation's noise can make it far too light.", "Coordinates of k are in the reciprocal axes of the conventional cell.", "The remaining notes are on the crystal's structure and ground state.", "The gap of a halide in r²SCAN+rVV10 is typically 25 to 35% too narrow, by our tests."], "structure": {"origin_choice": 2, "cell": {"a": 7.921, "c": 14.158}, "sites": [["Cs", "4a", 0, 0.75, 0.125], ["Br", "16h", 0, 0.0968, 0.6334], ["Cl", "4b", 0, 0.25, 0.375]], "relaxed_in": "r²SCAN+rVV10", "starting_structure": "a calculated one from the Alexandria database"}, "values": {"electron_mass_mₑ": 0.26, "electron_masses_by_direction_mₑ": {"in the ab plane": 0.17, "along c": "over 50"}, "electron_density_of_states_mass_mₑ": 6.3, "effective_density_of_conduction_states_at_300_K_per_cm3": 4e+20, "conduction_bottom_at": "zone-boundary point k = (0.5, 0.5, 0)", "distance_to_the_next_conduction_band_eV": 0.0, "hole_mass_mₑ": 0.38, "hole_masses_by_direction_mₑ": {"in the ab plane": 0.26, "along c": 26}, "hole_density_of_states_mass_mₑ": 5.1, "effective_density_of_valence_states_at_300_K_per_cm3": 2.9e+20, "valence_top_at": "zone-boundary point k = (0.5, 0.5, 0.5)", "distance_to_the_next_valence_band_eV": 0.0}, "ground_state": {"method": "r²SCAN+rVV10", "program": "dft", "energy_above_hull_meV_per_atom": 65, "magnetic_order": "none"}, "notes_on_the_results": {"notes": ["The conduction band comes within 0.02 eV of its bottom at the zone-boundary point k = (0.5, 0.5, 0.5) too.", "Electrons, whose edge lies at the zone-boundary point k = (0.5, 0.5, 0): 0.17 mₑ in the ab plane and over 120 along c, with a harmonic mean of 0.26. Their band comes within 0.02 eV of that edge at the zone-boundary point k = (0.5, 0.5, 0.5), where the gap counts as direct. Their density-of-states mass, with all bands and valleys, is 6.35 mₑ. Two bands meet at the edge, to within 5 meV.", "Two bands meet at the valence top, to within 5 meV."]}, "run_times": {"this_property": ["r²SCAN+rVV10 single point with band energies, 2 runs (12 atoms, 3×3×3 k-mesh): 8 s (bands at 1 k-point) and 13 s (bands at 20 k-points) on 4 vCPUs (Intel Xeon).", "r²SCAN+rVV10 single point with band energies, 5 runs (12 atoms, 3×3×3 k-mesh): from 6 s (bands at 262 k-points) to 17 s (bands at 256 k-points) on 16 vCPUs, summing to 57 s.", "BoltzTraP2, band interpolation and Boltzmann transport (12 atoms, 11 bands, 634 irreducible k-points): 12 s on 4 vCPUs (Intel Xeon).", "Together these used 17 vCPU-minutes."]}}